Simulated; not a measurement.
{"formula": "YVFe11", "space_group": "Imm2", "property": "plasma frequency and Fermi velocity", "method": {"name": "r²SCAN", "program": "The DFT code and BoltzTraP2 26.3.1", "known_error": "In our tests on 28 metals, its plasma frequencies missed the measured ones by 13% in the median and were mostly too high, most of all in the magnets Fe and FeSn, at 1.7 and 2.6 times the measured."}, "notes": ["BoltzTraP2 interpolated the bands from 530 irreducible k-points. The sums over the Fermi surface are at 300 K, without spin–orbit coupling. The plasma frequency is Drude's, unscreened. All electrons are taken to have one mean free path λ, which isn't calculated. Correlations that make electrons heavier are left out.", "These are the figures of the magnetic order that is given, and can change much with that order.", "The remaining notes are on the crystal's structure and ground state.", "r²SCAN puts the magnetic metals Cr, Fe and Co too low in energy beside many of their compounds, so one that has been made can seem unstable, most of all where that element is among its competing phases.", "r²SCAN can give a metal moments that are too large, or that the real one lacks, and can choose the wrong order."], "values": {"plasma_frequency_eV": 3.23, "rms_fermi_velocity_1e5_m_per_s": 3.56, "resistivity_times_mean_free_path_1e-16_ohm_m2": 19.9, "lowest_plasma_frequency_eV": 2.89, "highest_plasma_frequency_eV": 3.53, "resistivity_times_mean_free_path_along_best_axis_1e-16_ohm_m2": 17.3, "resistivity_times_mean_free_path_along_worst_axis_1e-16_ohm_m2": 23.5, "spin_polarisation_of_current_percent": 60}, "structure": {"cell": {"a": 4.804, "b": 8.451, "c": 8.524}, "sites": [["Y", "2a", 0, 0, 0], ["V", "2a", 0, 0, 0.3712], ["Fe", "2a", 0, 0, 0.645], ["Fe", "2b", 0, 0.5, 0.2743], ["Fe", "2b", 0, 0.5, 0.7352], ["Fe", "4d", 0, 0.288, 0.5081], ["Fe", "4d", 0, 0.3561, 0.0082], ["Fe", "8e", 0.2513, 0.2511, 0.2555]], "relaxed_in": "r²SCAN", "starting_structure": "a calculated one from the Materials Project"}, "ground_state": {"method": "r²SCAN", "program": "dft", "energy_above_hull_meV_per_atom": 27, "magnetic_order": "ferrimagnetic"}, "notes_on_the_results": {"notes": ["The plasma frequency is 3.53 eV along a, 3.22 along c and 2.89 along b, with a root mean square of 3.23.", "The resistivity times λ is 17.3 × 10⁻¹⁶ Ω m² along a, 19.8 along c and 23.5 along b, with a harmonic mean of 19.9.", "The mean plasma frequency is 2.88 eV for the majority spin and 1.45 eV for the minority spin, which add in squares. In these sums the two spins have 0.15 and 0.27 states per eV and atom, with root-mean-square velocities of 5.24 and 2.01 × 10⁵ m/s. With one relaxation time, the current's spin polarisation is 60%, in favour of the majority spin."]}, "run_times": {"this_property": ["r²SCAN single point with band energies, 6 runs (13 atoms, 500 k-points, spin-polarised): from 47 s (bands at 89 k-points) to 1.7 min (bands at 320 k-points) on 16 vCPUs (AMD EPYC), summing to 7.5 min.", "BoltzTraP2, band interpolation and Boltzmann transport, 3 runs (13 atoms, 14 bands): from 12 s (89 irreducible k-points) to 13 s (530 irreducible k-points) on 4 vCPUs (AMD EPYC), summing to 37 s.", "Together these used 2.1 vCPU-hours."]}}